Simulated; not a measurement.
{"formula": "Hf2ZrNi2Pd2Sb4", "space_group": "Pm", "property": "orbital make-up of the electronic states", "method": {"name": "r²SCAN, with Löwdin's projections of the states", "program": "our DFT code", "known_error": "In our tests on 61 crystals, our DFT code and VASP agreed within 0.05 eV on a centre and 1 point on a share nine times in ten, but another choice of orbitals often changes a share by 10 to 60% of itself, and typically moves a centre by 0.1 eV, or by 0.3 for an early metal's d and 0.7 for a metal's p."}, "notes": ["Our DFT code projects the states on free atoms' orbitals, made orthogonal by Löwdin's method, and our own script averages over energy, so counts and shares are approximate.", "A shell's centre is the mean energy of the middle 80% of its filled states, over all its element's atoms, and its marks are the means around their 10% and 90% points. Its count includes its share of the bonds, so a formally empty shell has one too.", "Energies are from the Fermi level, and states are counted down to −12 eV, or −17 for Hf 5d, Zr 4d, Sb 5s and Sb 5p. A shell may have gaps between its marks, so its centre is a mean and needn't be a level. Weight in a distant band can pull a mark far out, and the centre too.", "Densities of states are of both spins, and are converged to about 5%, except beside narrow peaks and in dips. Those at the Fermi level are averaged over about 0.1 eV, so beside a steep edge they take in its tail.", "The rest of the states lies in shells that aren't named, such as most elements' outer s, or in no orbital, as between the atoms. Most metals' empty p shells aren't projected on, so their neighbours' counts and shares take in part of that weight.", "These states are calculated without spin–orbit coupling, which would split Hf 5d and Sb 5p."], "values": {"filled_shells": {"Hf 5d": {"electrons_per_atom": 3.1, "centre_eV": -2.91, "lower_mark_eV": -7.5, "upper_mark_eV": -0.7}, "Zr 4d": {"electrons_per_atom": 3.1, "centre_eV": -2.66, "lower_mark_eV": -6.7, "upper_mark_eV": -0.7}, "Ni 3d": {"electrons_per_atom": 8.9, "centre_eV": -2.29, "lower_mark_eV": -3.8, "upper_mark_eV": -1.1}, "Pd 4d": {"electrons_per_atom": 9.3, "centre_eV": -3.67, "lower_mark_eV": -5.2, "upper_mark_eV": -1.9}, "Sb 5s": {"electrons_per_atom": 1.5, "centre_eV": -10.45, "lower_mark_eV": -11.5, "upper_mark_eV": -6.1}, "Sb 5p": {"electrons_per_atom": 3.6, "centre_eV": -3.9, "lower_mark_eV": -6.1, "upper_mark_eV": -1.2}}, "states_at_the_fermi_level_per_eV_per_atom": 0.25, "mean_states_per_eV_per_atom_in_ranges_from_the_fermi_level": {"−1.5 to 0 eV": 0.57, "−0.3 to 0 eV": 0.16, "0 to 0.3 eV": 0.48, "0 to 1.5 eV": 0.54}, "shares_at_the_fermi_level_percent": {"Hf 5d": 31, "Ni 3d": 20, "Zr 4d": 17, "Sb 5p": 16, "Pd 4d": 9, "Sb 5s": 2, "the rest": 6}, "states_at_the_fermi_level_per_eV_per_atom_of_its_element": {"Hf 5d": 0.41, "Zr 4d": 0.46, "Ni 3d": 0.27, "Pd 4d": 0.12, "Sb 5s": 0.012, "Sb 5p": 0.11}}, "structure": {"cell": {"a": 6.9, "b": 4.128, "c": 7.653, "beta": 90.14}, "sites": [["Hf", "1a", 0, 0, 0], ["Hf", "1b", 0.4585, 0.5, 0.5005], ["Zr", "1a", 0.526, 0, 0.085], ["Ni", "1a", 0.596, 0, 0.7322], ["Ni", "1b", 0.3832, 0.5, 0.8486], ["Pd", "1a", 0.1381, 0, 0.3623], ["Pd", "1b", 0.8316, 0.5, 0.2207], ["Sb", "1a", 0.2232, 0, 0.6961], ["Sb", "1a", 0.7455, 0, 0.4274], ["Sb", "1b", 0.2426, 0.5, 0.1631], ["Sb", "1b", 0.752, 0.5, 0.8639]], "relaxed_in": "r²SCAN", "starting_structure": "a calculated one from the Open Quantum Materials Database"}, "ground_state": {"method": "r²SCAN", "program": "our DFT code", "energy_above_hull_meV_per_atom": 130, "magnetic_order": "none"}, "notes_on_the_results": {"notes": ["Within 1.5 eV of the Fermi level the density of states, per eV and atom and averaged over about 0.1 eV, is highest (1.16) at −0.85 eV. Within 1.5 eV of the Fermi level it is lowest (0.15) at −0.15 eV."]}, "run_times": {"this_property": ["Our DFT code, r²SCAN single point with density of states (11 atoms, 225 k-points, 1,440-point k-mesh for the density of states): 2.1 min on 16 vCPUs (AMD EPYC)."]}}